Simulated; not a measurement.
{"formula": "Nb2Fe3Pt4", "space_group": "C2/m", "property": "plasma frequency and Fermi velocity", "method": {"name": "r²SCAN", "program": "The DFT code and BoltzTraP2 26.3.1", "known_error": "In our tests on 28 metals, its plasma frequencies missed the measured ones by 13% in the median and were mostly too high, most of all in the magnets Fe and FeSn, at 1.7 and 2.6 times the measured."}, "notes": ["BoltzTraP2 interpolated the bands from 3232 irreducible k-points. The sums over the Fermi surface are at 300 K, without spin–orbit coupling. The plasma frequency is Drude's, unscreened. All electrons are taken to have one mean free path λ, which isn't calculated. Correlations that make electrons heavier are left out.", "These are the figures of the magnetic order that is given, and can change much with that order.", "The remaining notes are on the crystal's structure and ground state.", "r²SCAN puts the magnetic metals Cr, Fe and Co too low in energy beside many of their compounds, so one that has been made can seem unstable, most of all where that element is among its competing phases.", "r²SCAN can give a metal moments that are too large, or that the real one lacks, and can choose the wrong order."], "values": {"plasma_frequency_eV": 3.42, "rms_fermi_velocity_1e5_m_per_s": 3.36, "resistivity_times_mean_free_path_1e-16_ohm_m2": 15.3, "lowest_plasma_frequency_eV": 2.87, "highest_plasma_frequency_eV": 3.9, "resistivity_times_mean_free_path_along_best_axis_1e-16_ohm_m2": 12.1, "resistivity_times_mean_free_path_along_worst_axis_1e-16_ohm_m2": 20.9, "spin_polarisation_of_current_percent": -4}, "structure": {"cell": {"a": 8.82, "b": 3.867, "c": 8.244, "beta": 109.14}, "sites": [["Nb", "4i", 0.3299, 0, 0.7752], ["Fe", "2a", 0, 0, 0], ["Fe", "4i", 0.3383, 0, 0.4466], ["Pt", "4i", 0.0096, 0, 0.3363], ["Pt", "4i", 0.3348, 0, 0.1123]], "relaxed_in": "r²SCAN", "starting_structure": "a calculated one from the Alexandria database"}, "ground_state": {"method": "r²SCAN", "program": "dft", "energy_above_hull_meV_per_atom": 72, "magnetic_order": "ferromagnetic"}, "notes_on_the_results": {"notes": ["The plasma frequency is 3.90 eV along b, 3.40 at 6° from c and 2.87 at 6° from the normal to the bc plane, with a root mean square of 3.42.", "The resistivity times λ is 12.1 × 10⁻¹⁶ Ω m² along b, 15.3 at 9° from the normal to the ab plane and 20.9 at 9° from a, with a harmonic mean of 15.3.", "The mean plasma frequency is 2.36 eV for the majority spin and 2.47 eV for the minority spin, which add in squares. In these sums the two spins have 0.19 and 0.39 states per eV and atom, with root-mean-square velocities of 4.02 and 2.97 × 10⁵ m/s. With one relaxation time, the current's spin polarisation is 4%, in favour of the minority spin."]}, "run_times": {"this_property": ["r²SCAN single point with band energies, 15 runs (9 atoms, 675 k-points, spin-polarised): from 18 s (bands at 367 k-points) to 75 s (bands at 462 k-points) on 16 vCPUs, summing to 9.8 min.", "BoltzTraP2, band interpolation and Boltzmann transport, 3 runs (9 atoms, 12 bands): from 5 s (164 irreducible k-points) to 9 s (1,101 irreducible k-points) on 4 vCPUs (AMD EPYC), summing to 20 s.", "BoltzTraP2, band interpolation and Boltzmann transport (9 atoms, 12 bands, 3,232 irreducible k-points): 28 s on 32 vCPUs (Intel Xeon).", "Together these used 2.9 vCPU-hours."]}}